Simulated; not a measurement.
{"formula": "BaCe2Se3", "space_group": "P-3m1", "property": "electric field gradients and quadrupole couplings", "method": {"name": "r²SCAN+rVV10", "program": "dft", "known_error": "In our tests on 74 crystals, none a known magnet or with a U, 83 quadrupole couplings lay typically 10% from the measured ones, but small ones can be far off, and in four salts with nearly degenerate d orbitals Fe's Mössbauer splittings were mostly 1.6 to 3 times too large."}, "notes": ["The gradients are for atoms at rest. Vzz is the tensor's principal value of largest size. A coupling is the size of eQVzz/h, for the isotope's tabulated quadrupole moment Q (Stone, IAEA, INDC(NDS)-0833, 2021). A site's number counts its element's sites in the structure's order.", "Spin–orbit coupling is left out, which can move the gradients at and beside Ce. In our tests it moved some heavy elements' by next to nothing, and Bi's in Bi₂Se₃ by over half.", "The gradients are those of the magnetic state, whose order, uneven filling of the orbitals or slight distortion can give a site a gradient or an asymmetry that the structure's symmetry forbids. Where it makes a site's atoms differ, the largest is given. An NQR line leaves out the hyperfine field of that order, which would split it.", "The remaining notes are on the crystal's structure and ground state.", "r²SCAN leaves the 4f electron of trivalent Ce at the Fermi level, which can make an insulator a metal. A partly filled 4f shell has several states in r²SCAN, and a calculation can end in one that is up to 0.1 eV per atom above the lowest.", "r²SCAN+rVV10 can give a metal moments that are too large, or that the real one lacks, and can choose the wrong order."], "caution": "Some of these results are doubtful; see the notes after them.", "structure": {"cell": {"a": 4.345, "c": 10.869}, "sites": [["Ba", "1a", 0, 0, 0], ["Ce", "2d", "1/3", "2/3", 0.346], ["Se", "1b", 0, 0, 0.5], ["Se", "2d", "1/3", "2/3", 0.8118]], "relaxed_in": "r²SCAN+rVV10", "starting_structure": "a calculated one from the Open Quantum Materials Database"}, "values": {"sites": {"Ba": {"Vzz_1e21_V_per_m2": -5.03, "asymmetry": 0.0, "Vzz_axis": "along c", "isotope": "137Ba", "quadrupole_coupling_size_MHz": 28.7, "highest_NQR_line_MHz": 14.4}, "Ce": {"Vzz_1e21_V_per_m2": null}, "Se1": {"Vzz_1e21_V_per_m2": -0.6, "asymmetry": 0.28}, "Se2": {"Vzz_1e21_V_per_m2": 0.08, "asymmetry": 0.22}}}, "ground_state": {"method": "r²SCAN+rVV10", "program": "dft", "energy_above_hull_meV_per_atom": 21, "magnetic_order": "antiferromagnetic"}, "notes_on_the_results": {"notes": ["In 10²¹ V/m², Vzz comes out as +0.81 (asymmetry 0.54) at Ce. That isn't given as a value, since the f shell may be partly filled, and this calculation can't be relied on for which of its orbitals are filled.", "At Se1 and Se2, a coarser mesh of k-points may change the gradient by up to a quarter, or by 0.04 × 10²¹ V/m² where it is small."]}, "run_times": {"this_property": ["r²SCAN+rVV10 single point with electric field gradients, 2 runs (12 atoms, spin-polarised): 92 s (528 k-points) and 3.1 min (270 k-points) on 16 vCPUs."]}}